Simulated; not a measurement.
{"material": "amorphous Lu₂O₃ on Ga₂AsSb", "family": "amorphous insulators on silicon, germanium and other cubic channels", "design": {"channel": "Ga2AsSb", "host": "Lu", "guest": null, "share": 0.5, "nitrogen": 0}, "what": "one periodic stack of amorphous Lu₂O₃ and Ga₂AsSb(001), with two interfaces", "formula": "Ga48Lu56As20O96Sb20", "method": "A stack is periodic, with two abrupt interfaces on Ga₂AsSb(001), and has no native oxide, interlayer, hydrogen or fixed charge. Both of the channel's faces end in Ga. The insulator has just enough extra anions to take the electrons of the faces' cut bonds. The channel is an unstrained, ordered cell of eight atoms, and not a random alloy. The insulator was melted and quenched between the faces by the learned potential PET-MAD, with every mass set to 25 u, under restraints that keep the channel whole, its back bonds free of anions, the anions apart and the film unpolarised. Then r²SCAN relaxed it for up to about eight steps at one k-point, with the channel's inner planes held, and lined up the two sides by the potentials at their atoms. The insulator's edges are medians over 6 cells of the glass alone, which PET-MAD quenched and r²SCAN relaxed. They are from PBE0 with 1/ε∞ of exact exchange, in one snapshot of PET-MAD's zero-point and 300 K vibrations. The channel's edges are HSE06's at r²SCAN's lattice, with the valence edge raised as spin–orbit coupling raises r²SCAN's. The code is our DFT code, but for the channel's lattice and spin–orbit shift and the glass's ε∞, which are VASP's.", "check_against_measurements": {"summary": "This method failed its check, against internal photoemission from one group on 12 channels and photoemission from seven groups on silicon. Between channels, a change in the insulator's conduction edge over the channel's valence edge was 0.68 eV off (root mean square), where 0.5 was allowed and predicting no change gives 0.70. A change of insulator was 0.69 eV off for electrons, against 0.64, and 0.87 for holes, against 0.92. Without silica, both were about twice as far off as predicting no change. Against internal photoemission, the conduction edges of insulators other than silica lay 0.5 eV too low on silicon, on average, and 0.5 eV too high on germanium. Barriers for holes were 0.7 eV too high on average, and Al₂O₃'s and HfO₂'s on silicon 0.9 to 2.3 eV too high. Nine of the alloy channels weren't compared, SiGe among them. The channel's gap, which the barrier for electrons subtracts, is unchecked, as are the density, the permittivity and the bonds.", "properties": {}}, "caveats": ["The potential feels no long-range field, and it sets where the ions near the interface end up, and so the interface's dipole. Melting eight pairs again in r²SCAN moved their mean barriers by up to 0.7 eV, and the standard errors leave that out.", "A stack has a gap if r²SCAN gives it over 0.3 eV at its one k-point. The others are averaged in, and the mean is unsound if they are the majority.", "By our own rule, a cell is partly crystallised if its cations' strongest Bragg peak is over half a perfect crystal's. Glassy ones have 0.15 to 0.4 of it, and some lie between.", "The hybrid's gaps of these glasses can miss those of real films by about 2 eV either way. Silica's is 9.9 eV against a measured 8.9 (Afanas'ev and Stesmans, 2000)."], "this_stack": {"electron_barrier_ev": 2.036, "hole_barrier_ev": 3.053, "r2scan_gap_at_one_k_point_ev": 1.207}, "mean_of_all_stacks": {"electron_barrier_ev": 2.14, "hole_barrier_ev": 2.95, "percent_with_a_gap": 90.0}, "partly_crystallised": false, "strongest_bragg_peak_of_the_cations": 0.268, "mean_atom_of_the_channel_faces": {"bonds_to_insulator_anions": 2.062, "bonds_to_insulator_cations": 0.0, "bonds_along_the_face": 0.0, "share_with_under_four_bonds": 0.062}, "largest_force_left_ev_angstrom": 0.1, "quench_ps": 14.4, "structure_from_learned_potential": {"lattice_angstrom": [[11.814, 0.0, 0.0], [0.0, 11.814, 0.0], [0.0, 0.0, 31.438]], "sites_fractional": [["Ga", 0.9716, 0.8857, 0.483], ["Ga", 0.2134, 0.2808, 0.4735], ["Ga", 0.9922, 0.5161, 0.4603], ["Ga", 0.2262, 0.7236, 0.4627], ["Ga", 0.5521, 0.0273, 0.4779], ["Ga", 0.7489, 0.2644, 0.4611], ["Ga", 0.5648, 0.5217, 0.4761], ["Ga", 0.7413, 0.7505, 0.4606], ["As", 0.1095, 0.3784, 0.4188], ["Sb", 0.3681, 0.1289, 0.4366], ["As", 0.1205, 0.8698, 0.4242], ["Sb", 0.3902, 0.6132, 0.4267], ["As", 0.6241, 0.384, 0.42], ["Sb", 0.8939, 0.1093, 0.433], ["As", 0.6216, 0.8856, 0.4239], ["Sb", 0.8641, 0.6292, 0.4112], ["Ga", 0.0025, 0.2381, 0.3768], ["Ga", 0.2453, 0.0082, 0.3795], ["Ga", 0.0131, 0.7518, 0.3729], ["Ga", 0.2427, 0.5005, 0.3765], ["Ga", 0.4986, 0.245, 0.3792], ["Ga", 0.7499, 0.0092, 0.3787], ["Ga", 0.5071, 0.7511, 0.3773], ["Ga", 0.7342, 0.496, 0.371], ["As", 0.125, 0.125, 0.3288], ["Sb", 0.375, 0.375, 0.3288], ["As", 0.125, 0.625, 0.3288], ["Sb", 0.375, 0.875, 0.3288], ["As", 0.625, 0.125, 0.3288], ["Sb", 0.875, 0.375, 0.3288], ["As", 0.625, 0.625, 0.3288], ["Sb", 0.875, 0.875, 0.3288], ["Ga", 0.0087, 0.0, 0.2818], ["Ga", 0.2413, 0.25, 0.2818], ["Ga", 0.0087, 0.5, 0.2818], ["Ga", 0.2413, 0.75, 0.2818], ["Ga", 0.5087, 0.0, 0.2818], ["Ga", 0.7413, 0.25, 0.2818], ["Ga", 0.5087, 0.5, 0.2818], ["Ga", 0.7413, 0.75, 0.2818], ["As", 0.125, 0.375, 0.2349], ["Sb", 0.375, 0.125, 0.2349], ["As", 0.125, 0.875, 0.2349], ["Sb", 0.375, 0.625, 0.2349], ["As", 0.625, 0.375, 0.2349], ["Sb", 0.875, 0.125, 0.2349], ["As", 0.625, 0.875, 0.2349], ["Sb", 0.875, 0.625, 0.2349], ["Ga", 0.0087, 0.25, 0.1879], ["Ga", 0.2413, 0.0, 0.1879], ["Ga", 0.0087, 0.75, 0.1879], ["Ga", 0.2413, 0.5, 0.1879], ["Ga", 0.5087, 0.25, 0.1879], ["Ga", 0.7413, 0.0, 0.1879], ["Ga", 0.5087, 0.75, 0.1879], ["Ga", 0.7413, 0.5, 0.1879], ["As", 0.125, 0.125, 0.1409], ["Sb", 0.375, 0.375, 0.1409], ["As", 0.125, 0.625, 0.1409], ["Sb", 0.375, 0.875, 0.1409], ["As", 0.625, 0.125, 0.1409], ["Sb", 0.875, 0.375, 0.1409], ["As", 0.625, 0.625, 0.1409], ["Sb", 0.875, 0.875, 0.1409], ["Ga", 0.0164, 0.9986, 0.0949], ["Ga", 0.2353, 0.2572, 0.0902], ["Ga", 0.0038, 0.5063, 0.0938], ["Ga", 0.2428, 0.7439, 0.0936], ["Ga", 0.496, 0.0156, 0.0952], ["Ga", 0.745, 0.2476, 0.0922], ["Ga", 0.5112, 0.4954, 0.094], ["Ga", 0.7379, 0.7474, 0.0954], ["As", 0.1082, 0.3876, 0.0428], ["Sb", 0.3692, 0.1348, 0.0402], ["As", 0.1365, 0.8798, 0.0488], ["Sb", 0.3652, 0.6071, 0.0426], ["As", 0.6401, 0.3901, 0.0487], ["Sb", 0.8845, 0.1147, 0.0454], ["As", 0.6159, 0.8791, 0.0572], ["Sb", 0.8687, 0.6263, 0.0437], ["Ga", 0.9783, 0.2684, 0.996], ["Ga", 0.2802, 0.9617, 0.997], ["Ga", 0.005, 0.7697, 0.0052], ["Ga", 0.1892, 0.5368, 0.9922], ["Ga", 0.5416, 0.2481, 0.0061], ["Ga", 0.7241, 0.9961, 0.0085], ["Ga", 0.4893, 0.7691, 0.0124], ["Ga", 0.8435, 0.4779, 0.9788], ["O", 0.0168, 0.7938, 0.6742], ["O", 0.9329, 0.1268, 0.7881], ["Lu", 0.9912, 0.4287, 0.7886], ["O", 0.1269, 0.5003, 0.5651], ["Lu", 0.0725, 0.6561, 0.5369], ["Lu", 0.3121, 0.5648, 0.8788], ["Lu", 0.1479, 0.0508, 0.5382], ["Lu", 0.8124, 0.2307, 0.7394], ["O", 0.6857, 0.6133, 0.6695], ["O", 0.1459, 0.3212, 0.7788], ["O", 0.1968, 0.9242, 0.6259], ["O", 0.9545, 0.4967, 0.9368], ["O", 0.7092, 0.5808, 0.8398], ["O", 0.7141, 0.3229, 0.882], ["O", 0.9922, 0.1125, 0.6774], ["Lu", 0.6941, 0.4843, 0.7828], ["O", 0.0743, 0.2522, 0.951], ["Lu", 0.8728, 0.9406, 0.9031], ["O", 0.8512, 0.7975, 0.5001], ["O", 0.2012, 0.9757, 0.9481], ["O", 0.4151, 0.8816, 0.8857], ["Lu", 0.6288, 0.9905, 0.7665], ["O", 0.3991, 0.3182, 0.7329], ["O", 0.0604, 0.2562, 0.6056], ["Lu", 0.1488, 0.1064, 0.6362], ["O", 0.8593, 0.9166, 0.6318], ["O", 0.5555, 0.3246, 0.9524], ["O", 0.8139, 0.2632, 0.6663], ["Lu", 0.032, 0.6566, 0.9175], ["O", 0.3048, 0.9686, 0.5404], ["O", 0.9334, 0.5187, 0.5166], ["O", 0.1563, 0.7028, 0.6057], ["O", 0.7684, 0.3313, 0.5145], ["O", 0.4906, 0.8326, 0.7345], ["Lu", 0.7553, 0.4477, 0.6466], ["O", 0.7297, 0.9159, 0.9567], ["Lu", 0.7052, 0.202, 0.9345], ["Lu", 0.996, 0.3208, 0.6623], ["Lu", 0.2438, 0.2452, 0.8282], ["O", 0.57, 0.0786, 0.9081], ["O", 0.7266, 0.5371, 0.9426], ["O", 0.9909, 0.4797, 0.8548], ["O", 0.2668, 0.0826, 0.8729], ["O", 0.5221, 0.1071, 0.7318], ["Lu", 0.027, 0.856, 0.6035], ["Lu", 0.308, 0.9433, 0.7726], ["Lu", 0.6236, 0.168, 0.6685], ["O", 0.1028, 0.5596, 0.7597], ["O", 0.1073, 0.6679, 0.9816], ["Lu", 0.6482, 0.7354, 0.7221], ["O", 0.5538, 0.4068, 0.8125], ["Lu", 0.4228, 0.0747, 0.5785], ["O", 0.6195, 0.827, 0.6586], ["Lu", 0.8174, 0.7336, 0.6456], ["O", 0.9899, 0.7656, 0.7934], ["Lu", 0.2119, 0.4118, 0.7241], ["O", 0.8678, 0.6828, 0.8864], ["Lu", 0.9614, 0.6645, 0.7296], ["O", 0.8398, 0.1158, 0.9017], ["O", 0.9718, 0.3174, 0.7299], ["O", 0.299, 0.9771, 0.7043], ["Lu", 0.5208, 0.7878, 0.8356], ["Lu", 0.16, 0.7076, 0.8044], ["Lu", 0.4427, 0.0642, 0.8617], ["O", 0.4712, 0.5161, 0.9052], ["Lu", 0.3323, 0.541, 0.5346], ["O", 0.3363, 0.433, 0.5931], ["O", 0.5951, 0.3408, 0.651], ["O", 0.821, 0.7894, 0.7153], ["O", 0.9347, 0.7971, 0.9522], ["Lu", 0.5164, 0.4013, 0.5897], ["O", 0.6888, 0.0831, 0.6136], ["Lu", 0.8146, 0.7314, 0.821], ["Lu", 0.3072, 0.5756, 0.6393], ["Lu", 0.6464, 0.9138, 0.5933], ["O", 0.176, 0.7049, 0.877], ["O", 0.9074, 0.424, 0.6078], ["O", 0.0875, 0.2353, 0.8632], ["O", 0.5192, 0.2311, 0.57], ["O", 0.3471, 0.7476, 0.669], ["Lu", 0.8177, 0.1918, 0.8378], ["O", 0.4358, 0.2322, 0.8393], ["O", 0.2521, 0.4098, 0.8602], ["O", 0.338, 0.532, 0.7098], ["O", 0.8469, 0.9113, 0.839], ["O", 0.3704, 0.6753, 0.8176], ["O", 0.2579, 0.1539, 0.5849], ["O", 0.9048, 0.5747, 0.6725], ["Lu", 0.0315, 0.561, 0.6227], ["Lu", 0.7835, 0.6105, 0.5464], ["Lu", 0.5098, 0.4437, 0.703], ["O", 0.7064, 0.7449, 0.5849], ["Lu", 0.3035, 0.8148, 0.5778], ["O", 0.1045, 0.6227, 0.4717], ["O", 0.0608, 0.8693, 0.5325], ["O", 0.836, 0.3219, 0.9762], ["Lu", 0.5655, 0.6635, 0.6176], ["O", 0.4145, 0.8839, 0.9824], ["O", 0.9296, 0.6877, 0.5871], ["Lu", 0.8183, 0.4904, 0.8796], ["O", 0.6741, 0.1416, 0.8012], ["O", 0.8535, 0.1782, 0.5624], ["Lu", 0.2286, 0.8891, 0.8865], ["O", 0.4742, 0.9576, 0.8079], ["O", 0.2603, 0.1189, 0.7721], ["O", 0.136, 0.463, 0.6642], ["O", 0.2399, 0.7752, 0.7491], ["O", 0.6452, 0.1531, 0.4798], ["Lu", 0.6777, 0.1787, 0.5459], ["O", 0.5785, 0.7043, 0.9696], ["O", 0.5613, 0.5853, 0.745], ["O", 0.4794, 0.5261, 0.6453], ["O", 0.058, 0.9686, 0.7422], ["O", 0.1102, 0.224, 0.5158], ["O", 0.6635, 0.806, 0.7899], ["Lu", 0.3917, 0.6761, 0.744], ["O", 0.754, 0.0574, 0.7165], ["Lu", 0.5317, 0.3616, 0.8746], ["O", 0.6759, 0.514, 0.5899], ["O", 0.5024, 0.4867, 0.5271], ["O", 0.6705, 0.6336, 0.4925], ["O", 0.2512, 0.7109, 0.5218], ["Lu", 0.3538, 0.1544, 0.7074], ["O", 0.2032, 0.5137, 0.9342], ["Lu", 0.4509, 0.9052, 0.671], ["O", 0.6415, 0.1265, 0.9936], ["O", 0.4533, 0.095, 0.6506], ["O", 0.8251, 0.3477, 0.8012], ["Lu", 0.1914, 0.8357, 0.6864], ["Lu", 0.532, 0.2541, 0.7784], ["Lu", 0.5565, 0.5159, 0.9628], ["O", 0.4651, 0.8952, 0.6018], ["O", 0.0323, 0.0354, 0.5908], ["O", 0.6561, 0.3377, 0.7351], ["Lu", 0.1161, 0.112, 0.9107], ["O", 0.5779, 0.0086, 0.5374], ["O", 0.1887, 0.8886, 0.8198], ["Lu", 0.0937, 0.3881, 0.9004], ["Lu", 0.0083, 0.9475, 0.8098], ["Lu", 0.7449, 0.7271, 0.9366], ["O", 0.8521, 0.5787, 0.771], ["Lu", 0.0827, 0.1597, 0.744], ["Lu", 0.5486, 0.9107, 0.9325], ["O", 0.2807, 0.3802, 0.5095], ["O", 0.1891, 0.231, 0.6903], ["Lu", 0.9087, 0.9489, 0.7022], ["O", 0.64, 0.8009, 0.8886], ["Lu", 0.2045, 0.3268, 0.5694], ["Lu", 0.9329, 0.3316, 0.5479], ["O", 0.3991, 0.6583, 0.5852], ["O", 0.0434, 0.9641, 0.8825], ["Lu", 0.8746, 0.1036, 0.6202]]}, "structure_after_r2scan": {"lattice_angstrom": [[11.814, 0.0, 0.0], [0.0, 11.814, 0.0], [0.0, 0.0, 31.438]], "sites_fractional": [["Ga", 0.9813, 0.8721, 0.4826], ["Ga", 0.2179, 0.2846, 0.4729], ["Ga", 0.991, 0.5182, 0.4592], ["Ga", 0.2282, 0.7199, 0.4627], ["Ga", 0.5574, 0.0291, 0.4784], ["Ga", 0.7565, 0.2636, 0.4607], ["Ga", 0.5726, 0.5188, 0.4742], ["Ga", 0.7443, 0.7506, 0.4587], ["As", 0.1102, 0.3799, 0.4185], ["Sb", 0.3718, 0.1321, 0.4375], ["As", 0.1249, 0.8666, 0.4234], ["Sb", 0.3937, 0.6133, 0.4262], ["As", 0.6294, 0.3807, 0.4193], ["Sb", 0.8987, 0.1094, 0.4326], ["As", 0.6242, 0.8881, 0.4236], ["Sb", 0.8643, 0.6283, 0.4092], ["Ga", 0.0026, 0.239, 0.3765], ["Ga", 0.2479, 0.0118, 0.3804], ["Ga", 0.014, 0.7516, 0.3725], ["Ga", 0.2435, 0.5013, 0.3768], ["Ga", 0.4995, 0.2453, 0.3794], ["Ga", 0.7523, 0.0111, 0.3788], ["Ga", 0.509, 0.7526, 0.3774], ["Ga", 0.7334, 0.4948, 0.37], ["As", 0.125, 0.125, 0.3288], ["Sb", 0.375, 0.375, 0.3288], ["As", 0.125, 0.625, 0.3288], ["Sb", 0.375, 0.875, 0.3288], ["As", 0.625, 0.125, 0.3288], ["Sb", 0.875, 0.375, 0.3288], ["As", 0.625, 0.625, 0.3288], ["Sb", 0.875, 0.875, 0.3288], ["Ga", 0.0087, 0.0, 0.2818], ["Ga", 0.2413, 0.25, 0.2818], ["Ga", 0.0087, 0.5, 0.2818], ["Ga", 0.2413, 0.75, 0.2818], ["Ga", 0.5087, 0.0, 0.2818], ["Ga", 0.7413, 0.25, 0.2818], ["Ga", 0.5087, 0.5, 0.2818], ["Ga", 0.7413, 0.75, 0.2818], ["As", 0.125, 0.375, 0.2349], ["Sb", 0.375, 0.125, 0.2349], ["As", 0.125, 0.875, 0.2349], ["Sb", 0.375, 0.625, 0.2349], ["As", 0.625, 0.375, 0.2349], ["Sb", 0.875, 0.125, 0.2349], ["As", 0.625, 0.875, 0.2349], ["Sb", 0.875, 0.625, 0.2349], ["Ga", 0.0087, 0.25, 0.1879], ["Ga", 0.2413, 0.0, 0.1879], ["Ga", 0.0087, 0.75, 0.1879], ["Ga", 0.2413, 0.5, 0.1879], ["Ga", 0.5087, 0.25, 0.1879], ["Ga", 0.7413, 0.0, 0.1879], ["Ga", 0.5087, 0.75, 0.1879], ["Ga", 0.7413, 0.5, 0.1879], ["As", 0.125, 0.125, 0.1409], ["Sb", 0.375, 0.375, 0.1409], ["As", 0.125, 0.625, 0.1409], ["Sb", 0.375, 0.875, 0.1409], ["As", 0.625, 0.125, 0.1409], ["Sb", 0.875, 0.375, 0.1409], ["As", 0.625, 0.625, 0.1409], ["Sb", 0.875, 0.875, 0.1409], ["Ga", 0.0194, 0.9964, 0.0951], ["Ga", 0.2378, 0.2546, 0.09], ["Ga", 0.0056, 0.5052, 0.0937], ["Ga", 0.2439, 0.7426, 0.094], ["Ga", 0.4979, 0.0138, 0.0949], ["Ga", 0.7476, 0.2451, 0.0927], ["Ga", 0.5146, 0.4917, 0.094], ["Ga", 0.7404, 0.7446, 0.0954], ["As", 0.1134, 0.3867, 0.0431], ["Sb", 0.373, 0.1328, 0.0392], ["As", 0.1408, 0.8781, 0.0487], ["Sb", 0.3684, 0.6068, 0.0434], ["As", 0.6451, 0.3874, 0.0483], ["Sb", 0.8886, 0.1133, 0.0456], ["As", 0.6184, 0.8763, 0.0572], ["Sb", 0.8706, 0.6234, 0.0429], ["Ga", 0.9869, 0.2658, 0.9969], ["Ga", 0.2866, 0.9577, 0.9967], ["Ga", 0.0113, 0.7659, 0.0053], ["Ga", 0.1963, 0.5362, 0.9931], ["Ga", 0.5479, 0.2426, 0.0052], ["Ga", 0.7303, 0.9921, 0.0093], ["Ga", 0.4942, 0.765, 0.0118], ["Ga", 0.8487, 0.4722, 0.9788], ["O", 0.0251, 0.777, 0.6726], ["O", 0.948, 0.1204, 0.788], ["Lu", 0.008, 0.4242, 0.791], ["O", 0.1033, 0.4798, 0.5656], ["Lu", 0.0767, 0.6458, 0.5379], ["Lu", 0.3222, 0.5578, 0.881], ["Lu", 0.1549, 0.0501, 0.5384], ["Lu", 0.8236, 0.2299, 0.7408], ["O", 0.6911, 0.6121, 0.6703], ["O", 0.16, 0.318, 0.7792], ["O", 0.1955, 0.9207, 0.6277], ["O", 0.9614, 0.4913, 0.9375], ["O", 0.7192, 0.5791, 0.8406], ["O", 0.7302, 0.316, 0.8829], ["O", 0.0017, 0.112, 0.6786], ["Lu", 0.7056, 0.4808, 0.784], ["O", 0.0809, 0.2483, 0.9514], ["Lu", 0.8806, 0.9319, 0.9021], ["O", 0.8548, 0.7932, 0.4982], ["O", 0.2059, 0.9708, 0.948], ["O", 0.4254, 0.88, 0.8862], ["Lu", 0.6472, 0.9928, 0.7693], ["O", 0.411, 0.3173, 0.7335], ["O", 0.0667, 0.2532, 0.6074], ["Lu", 0.1567, 0.1054, 0.6367], ["O", 0.87, 0.9159, 0.6336], ["O", 0.5688, 0.3183, 0.9517], ["O", 0.8218, 0.2615, 0.668], ["Lu", 0.0397, 0.6513, 0.9172], ["O", 0.3102, 0.9653, 0.5424], ["O", 0.9301, 0.5222, 0.5148], ["O", 0.1642, 0.6897, 0.6018], ["O", 0.7742, 0.3321, 0.5132], ["O", 0.4911, 0.8196, 0.7348], ["Lu", 0.7621, 0.4479, 0.6479], ["O", 0.7395, 0.9121, 0.9575], ["Lu", 0.7241, 0.1992, 0.9365], ["Lu", 0.0031, 0.3224, 0.6636], ["Lu", 0.2523, 0.2397, 0.8298], ["O", 0.5818, 0.0766, 0.9069], ["O", 0.7341, 0.5315, 0.9416], ["O", 0.0052, 0.4835, 0.8566], ["O", 0.2721, 0.0806, 0.8738], ["O", 0.5354, 0.1037, 0.7333], ["Lu", 0.033, 0.8541, 0.6033], ["Lu", 0.3242, 0.9375, 0.7734], ["Lu", 0.6335, 0.167, 0.6698], ["O", 0.1126, 0.5563, 0.7607], ["O", 0.1146, 0.6658, 0.981], ["Lu", 0.6551, 0.7338, 0.7233], ["O", 0.5701, 0.4006, 0.8155], ["Lu", 0.4299, 0.0753, 0.5801], ["O", 0.6274, 0.8257, 0.6599], ["Lu", 0.8245, 0.7326, 0.6467], ["O", 0.9999, 0.7628, 0.7933], ["Lu", 0.2248, 0.4084, 0.7244], ["O", 0.8761, 0.6831, 0.8865], ["Lu", 0.9699, 0.6592, 0.7304], ["O", 0.8578, 0.1096, 0.9028], ["O", 0.9841, 0.3145, 0.7314], ["O", 0.3095, 0.975, 0.7055], ["Lu", 0.5343, 0.7864, 0.8381], ["Lu", 0.167, 0.7034, 0.8056], ["Lu", 0.45, 0.0603, 0.863], ["O", 0.4803, 0.5065, 0.9065], ["Lu", 0.3505, 0.5436, 0.5327], ["O", 0.3401, 0.4389, 0.5906], ["O", 0.6028, 0.3387, 0.6511], ["O", 0.8297, 0.7882, 0.716], ["O", 0.943, 0.7926, 0.9519], ["Lu", 0.5232, 0.4018, 0.5902], ["O", 0.6986, 0.0838, 0.6144], ["Lu", 0.8245, 0.7275, 0.8212], ["Lu", 0.3131, 0.5768, 0.6401], ["Lu", 0.6526, 0.9156, 0.5947], ["O", 0.1859, 0.7001, 0.8773], ["O", 0.9108, 0.423, 0.6102], ["O", 0.0906, 0.2333, 0.8632], ["O", 0.5265, 0.2316, 0.57], ["O", 0.3438, 0.7546, 0.6617], ["Lu", 0.8364, 0.1891, 0.8394], ["O", 0.4445, 0.228, 0.8395], ["O", 0.2608, 0.4044, 0.8612], ["O", 0.349, 0.5329, 0.7109], ["O", 0.8549, 0.9113, 0.8369], ["O", 0.3851, 0.6691, 0.821], ["O", 0.2647, 0.1539, 0.585], ["O", 0.9082, 0.5674, 0.6744], ["Lu", 0.0363, 0.5618, 0.6251], ["Lu", 0.7854, 0.6138, 0.5458], ["Lu", 0.5205, 0.4432, 0.7032], ["O", 0.7123, 0.7479, 0.5849], ["Lu", 0.31, 0.8109, 0.5805], ["O", 0.0987, 0.6295, 0.4704], ["O", 0.0657, 0.8648, 0.5322], ["O", 0.8434, 0.3156, 0.9758], ["Lu", 0.5726, 0.6638, 0.6183], ["O", 0.4198, 0.8789, 0.9808], ["O", 0.9334, 0.6853, 0.5873], ["Lu", 0.8277, 0.4859, 0.8798], ["O", 0.6928, 0.145, 0.801], ["O", 0.86, 0.187, 0.5639], ["Lu", 0.2382, 0.8838, 0.8873], ["O", 0.4888, 0.9564, 0.8087], ["O", 0.2711, 0.1137, 0.7729], ["O", 0.1482, 0.465, 0.6648], ["O", 0.2527, 0.7677, 0.7503], ["O", 0.6536, 0.1512, 0.479], ["Lu", 0.686, 0.1802, 0.5458], ["O", 0.5869, 0.6976, 0.9705], ["O", 0.5737, 0.58, 0.7467], ["O", 0.4846, 0.524, 0.6451], ["O", 0.0709, 0.9595, 0.7398], ["O", 0.1205, 0.2236, 0.5152], ["O", 0.6721, 0.8044, 0.7902], ["Lu", 0.4036, 0.6647, 0.7514], ["O", 0.7661, 0.0561, 0.7179], ["Lu", 0.5443, 0.3511, 0.8773], ["O", 0.6816, 0.5155, 0.5904], ["O", 0.5149, 0.4792, 0.5254], ["O", 0.6738, 0.6341, 0.4904], ["O", 0.256, 0.7051, 0.5212], ["Lu", 0.3654, 0.1514, 0.7089], ["O", 0.2118, 0.5092, 0.9352], ["Lu", 0.4561, 0.8996, 0.6718], ["O", 0.6449, 0.1195, 0.9925], ["O", 0.4615, 0.0945, 0.6515], ["O", 0.8409, 0.3469, 0.8031], ["Lu", 0.193, 0.8378, 0.6899], ["Lu", 0.5429, 0.2528, 0.7797], ["Lu", 0.5659, 0.5106, 0.9643], ["O", 0.4726, 0.8966, 0.6026], ["O", 0.0379, 0.0342, 0.5902], ["O", 0.6673, 0.3369, 0.7359], ["Lu", 0.117, 0.1064, 0.9108], ["O", 0.5862, 0.0091, 0.5375], ["O", 0.2014, 0.8851, 0.8199], ["Lu", 0.1026, 0.3842, 0.9023], ["Lu", 0.0198, 0.9436, 0.8094], ["Lu", 0.7539, 0.7228, 0.9383], ["O", 0.8602, 0.5788, 0.7723], ["Lu", 0.095, 0.155, 0.744], ["Lu", 0.56, 0.9124, 0.9342], ["O", 0.2793, 0.3903, 0.5082], ["O", 0.2022, 0.2291, 0.6907], ["Lu", 0.915, 0.9486, 0.7025], ["O", 0.6516, 0.801, 0.89], ["Lu", 0.209, 0.328, 0.5692], ["Lu", 0.9412, 0.3424, 0.5495], ["O", 0.413, 0.6586, 0.5833], ["O", 0.0521, 0.9553, 0.8814], ["Lu", 0.8848, 0.1071, 0.6204]]}, "definitions": "The barrier for holes is the channel's valence edge less the insulator's, and that for electrons is the insulator's conduction edge less the channel's. By our own rule, the glass's valence edge passes over one filled level for every 20 anions, which in oxides usually puts it 0.2 to 0.7 eV under the highest, and with nitrogen can put it further. Its conduction edge passes over up to as many empty levels that are spread over fewer than ten atoms.", "run_times": ["r²SCAN and HSE06 on the channel's crystal in our DFT code (8 atoms): 91 s on 16 vCPUs (AMD EPYC).", "melt, quench and vibrations of the glass with PET-MAD, 6 runs (100 atoms): 776 to 1,995 s each on 4 vCPUs (AMD EPYC, Intel Xeon).", "r²SCAN relaxation of the glass in our DFT code, 6 runs (100 atoms): 135 to 831 s each on 16 vCPUs (AMD EPYC).", "levels of the glass in our DFT code, once with HSE06 and twice with dielectric-dependent PBE0, 6 runs (100 atoms): 531 to 915 s each on 16 vCPUs (AMD EPYC, Intel Xeon).", "melt and quench of the insulator on the channel with PET-MAD, 10 runs (240 atoms): 574 to 1,626 s each on 16 vCPUs (AMD EPYC, Intel Xeon).", "r²SCAN relaxation of the stack in our DFT code, 10 runs (240 atoms): 296 to 1,118 s each on 16 vCPUs (AMD EPYC, Intel Xeon)."]}